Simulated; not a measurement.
{"formula": "PdGaSn3", "space_group": "C2/m", "property": "electric field gradients and quadrupole couplings", "method": {"name": "r²SCAN", "program": "our DFT code", "known_error": "In our tests on 74 crystals, 83 quadrupole couplings of various elements lay typically 10% from the measured ones, and within 25% four times in five, though small ones can be far off."}, "notes": ["The gradients are for atoms at rest. Vzz is the tensor's principal value of largest size. A coupling is the size of eQVzz/h, for the isotope's tabulated quadrupole moment Q (Stone, IAEA, INDC(NDS)-0833, 2021). A site's number counts its element's sites in the structure's order.", "Spin–orbit coupling is left out, which can move the gradients at and beside Sn. In our tests it moved some heavy elements' by next to nothing, and Bi's in Bi₂Se₃ by over half.", "The gradient at Pd is what is left of large parts that cancel. In our repeats of gradients over 0.3 × 10²¹ V/m² that passed our other checks, our DFT code's and VASP's sizes differed by over a quarter at 3 of 36 sites of Pd and 12 of 55 of Pt.", "The remaining notes are on the crystal's structure and ground state.", "r²SCAN puts grey tin, the reference for Sn, about 0.1 eV per atom too far below white tin, the metal (against the real difference in Mehl et al., arXiv:2010.07168). So a metal's formation energy can be about 0.1 eV too high for each Sn atom, as our fit to measured intermetallics also finds, with a wide scatter. That changes its energy above the hull only where elemental Sn is a competing phase."], "caution": "Some of these results are doubtful; see the notes after them.", "structure": {"cell": {"a": 10.38, "b": 8.651, "c": 6.477, "beta": 127.15}, "sites": [["Pd", "4i", 0.2449, 0, 0.1186], ["Ga", "4i", 0.0546, 0, 0.2524], ["Sn", "4i", 0.4279, 0, 0.6702], ["Sn", "8j", 0.1972, 0.1947, 0.7242]], "relaxed_in": "r²SCAN", "starting_structure": "a calculated one from the Alexandria database"}, "values": {"sites": {"Pd": {"Vzz_1e21_V_per_m2": 0.89, "asymmetry": 0.57, "isotope": "105Pd", "quadrupole_coupling_size_MHz": 14.2, "highest_NQR_line_MHz": 4.03}, "Ga": {"Vzz_1e21_V_per_m2": 10.1, "asymmetry": 0.43, "Vzz_axis": "along b", "isotope": "69Ga", "quadrupole_coupling_size_MHz": 41.9, "highest_NQR_line_MHz": 21.6}, "Sn1": {"Vzz_1e21_V_per_m2": -6.76, "asymmetry": 0.58}, "Sn2": {"Vzz_1e21_V_per_m2": 6.49, "asymmetry": 0.83}}}, "ground_state": {"method": "r²SCAN", "program": "our DFT code", "energy_above_hull_meV_per_atom": 158, "magnetic_order": "none"}, "notes_on_the_results": {"notes": ["By Löwdin's projections, Ga's p orbital along the axis of Vzz holds 0.51 electrons, and the two across it 0.71 each on average. These counts move charge from anions to cations, so they compare only between sites with like neighbours, and to about 0.03 electron. In our tests such counts followed large changes of a gradient, but not always those of about 10%.", "At Pd, Sn1 and Sn2, a coarser mesh of k-points may change the gradient by up to a quarter, or by 0.04 × 10²¹ V/m² where it is small.", "Where the asymmetry is near 1, Vzz's sign and axis say little."]}, "run_times": {"this_property": ["Our DFT code, r²SCAN single point with electric field gradients, 2 runs (10 atoms): 13 s (768 k-points) and 60 s (1,872 k-points) on 16 vCPUs.", "Our DFT code, r²SCAN single point (10 atoms, 392 k-points): 15 s on 16 vCPUs (AMD EPYC).", "Together these used 23 vCPU-minutes."]}}